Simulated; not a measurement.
{"formula": "Zr2Pd2InBi", "space_group": "I-42d", "property": "relaxed structure and formation energy", "method": {"name": "r²SCAN", "program": "dft", "known_error": "On alloys and other crystals with few anions or none in our tests, it missed measured formation enthalpies by 0.05 eV per atom and volumes by 1.5% on average. Its competing phases and elements may have used one too. Put on one zero, their energies agreed within 0.13 meV per atom in nine of ten, but about one magnetic run in fifty ended in another state."}, "notes": ["A learned potential took the relaxation's first steps, and DFT finished it. No distortion of lower symmetry was looked for, except any that an order of spins or orbitals brings, so the crystal may be unstable against one.", "The values with spin–orbit coupling rest on a further run, with no atom moved. All the others leave it out. In our tests on four compounds of Pb, formation energies lay 0.12 eV per atom below measured enthalpies on average without the coupling, and 0.03 below with it.", "The hull is built from a list of measured and predicted phases of these elements, in the same method. Most of those were relaxed by a learned potential and then loosely by DFT, which in a few left the potential's cell as it was.", "In our tests the cohesive energies of 22 transition metals missed by 0.4 eV per atom on average, and a compound carries its elements' errors in proportion.", "Without spin–orbit coupling, which lowers free atoms of Tl, Pb, Bi and Po, the cohesive energy is too high.", "Our list of phases has no other structure of this formula, so none was compared.", "Without spin–orbit coupling, the gap in r²SCAN of a compound of Pb, Bi or Po can be far wider than the real one, as it is in PbTe and Bi₂Te₃."], "caution": "Some of these results are doubtful; see the notes after them.", "values": {"formation_energy_eV_per_atom": -0.7, "energy_above_hull_meV_per_atom": 0, "cohesive_energy_eV_per_atom": 4.74, "band_gap_eV": 0.5, "gap_is_direct": true, "least_direct_gap_eV": 0.5, "density_g_per_cm3": 9.02, "volume_Å3_per_atom": 22.06, "magnetic_order": "none", "formation_energy_with_spin_orbit_eV_per_atom": -0.679, "band_gap_with_spin_orbit_eV": 0.47, "least_direct_gap_with_spin_orbit_eV": 0.47, "dimensions_of_bonding": 3, "is_polar": false, "nearest_neighbours_Å": {"Zr–Pd": 2.73, "Pd–In": 2.77, "Pd–Bi": 2.79}, "neighbours": {"Zr": "4 Pd (2 at 2.73 and 2 at 2.83 Å), 3 In (1 at 3.15 and 2 at 3.21 Å) and 3 Bi (2 at 3.21 and 1 at 3.29 Å)", "Pd": "4 Zr (2 at 2.73 and 2 at 2.83 Å), 2 In at 2.77 Å and 2 Bi at 2.79 Å", "In": "4 Pd at 2.77 Å and 6 Zr (2 at 3.15 and 4 at 3.21 Å)", "Bi": "4 Pd at 2.79 Å and 6 Zr (4 at 3.21 and 2 at 3.29 Å)"}, "lowest_mixture_of_other_formulas": [{"formula": "Pd2ZrIn", "space_group": "Fm-3m", "share_of_atoms": 0.667, "formation_energy_eV_per_atom": -0.752, "structure_is_from": "the Materials Project"}, {"formula": "ZrBi", "space_group": "Cmcm", "share_of_atoms": 0.333, "formation_energy_eV_per_atom": -0.477, "structure_is_from": "the Materials Project"}], "energy_above_that_mixture_meV_per_atom": -40}, "structure": {"cell": {"a": 6.414, "c": 12.87}, "sites": [["Zr", "8c", 0, 0, 0.2447], ["Pd", "8d", 0.247, 0.25, 0.125], ["In", "4a", 0, 0, 0], ["Bi", "4b", 0, 0, 0.5]], "relaxed_in": "r²SCAN", "before_relaxation": {"source": "a calculated one from the Open Quantum Materials Database", "space_group": "I-42d", "cell": {"a": 6.456, "c": 13.079}, "sites": [["Zr", "8c", 0, 0, 0.2461], ["Pd", "8d", 0.2477, 0.25, 0.125], ["In", "4a", 0, 0, 0], ["Bi", "4b", 0, 0, 0.5]]}}, "notes_on_the_results": {"notes": ["With a gap as narrow as this crystal's, r²SCAN can put the wrong valley lowest, as it does in Ge.", "The formation energy is relative to ω-Zr (lower in r²SCAN than its usual form), fcc Pd (ferromagnetic in r²SCAN, unlike the real metal; the moments lower it by about 10 meV per atom), tetragonal In and rhombohedral Bi.", "The relaxed crystal is itself among the listed phases, one from OQMD.", "No moments survive from a start with parallel spins.", "The band gap is direct, at Γ.", "Spin–orbit coupling changes the gap little, and narrows the direct gaps little on average, so the bands are taken not to be inverted by it."]}, "run_times": {"relaxation_and_ground_state": ["The learned potential PET-MAD, first guess at the structure, which DFT may not use (12 atoms): 11 s on 4 vCPUs (Intel Xeon).", "r²SCAN single point, 4 runs (12 atoms): from 14 s (75 k-points) to 22 s (147 k-points) on 4 vCPUs (AMD EPYC), summing to 77 s.", "r²SCAN relaxation (12 atoms, 75 k-points, 5 steps): 27 s on 4 vCPUs (AMD EPYC).", "r²SCAN single point with band energies (12 atoms, 5×5×5 k-mesh, bands at 61 k-points): 15 s on 16 vCPUs (AMD EPYC).", "r²SCAN single point with band energies (12 atoms, 5×5×5 k-mesh, bands at 10 k-points): 20 s on 4 vCPUs (AMD EPYC).", "r²SCAN+SOC single point with band energies, 2 runs (12 atoms, 75 k-points): 24 s (bands at 9 k-points) and 31 s (with a search for the band edges over many further k-points) on 16 vCPUs (AMD EPYC).", "Together these used 28 vCPU-minutes."]}}